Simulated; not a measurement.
{"material": "amorphous Si₅₁B₂₇Ba₂₂ oxide", "family": "silicate glasses and oxynitrides", "design": {"base": "Si", "second": "B", "second_percent": 27, "third": "Ba", "third_percent": 22, "fourth": null, "fourth_percent": 0, "nitrogen": 0}, "nominal_atomic_percent": {"B": 10.21, "Ba": 8.32, "O": 62.19, "Si": 19.28}, "method": "One cell of this glass, which learned potentials quenched from the melt and DFT then relaxed. One cell's values scatter about the glass's. Springs kept the hot anions from pairing. So fast a quench leaves more disorder than a real glass has, and the composition may really crystallise or unmix. VASP then calculated the cells in r²SCAN+rVV10 at one k-point, without spin. A cell counts as relaxed if no force is over 0.15 eV/Å. A learned potential proposes how the ions follow a strain or a field, and directions in which it slides are pinned. That can leave one cell's modulus a fifth too high. The moduli are Voigt's averages, an upper bound. Neighbours are counted within 1.32 times the cation's usual distance to its three nearest anions, and their means are over the cations. The mean bond length averages each kind of bond's median. The formation energy is from the elements' crystals and molecules, whose runs had their own cutoff and k-meshes, with no correction. The electrons' responses are plain r²SCAN's. The spectrum is of independent electrons on a finer mesh, with the empty bands raised by HSE06's shift. Tauc's line is fitted where α is 30,000 to 200,000 per cm, and no gap is given where it ends well below the cells' lowest transitions. The index is at 633 nm, from ε∞ in a finite field, with that spectrum's dispersion.", "check_against_measurements": {"summary": "Against measurements on dense films and bulk glasses of oxides and oxynitrides, this method's mean error, and its root-mean-square error in a change, were: density 1% low and 5% (45 cases); Young's modulus 18% low and 21% (29 cases); index 1% high and 3% (34 cases); dielectric constant κ 3% low and 37% (76 cases); Tauc gap 13% low and 23% (31 cases, and 1 with no value). Over amorphous materials of all sorts, they were 1% high and 2% for 50 bond lengths, and 1% high and 13% for 53 coordination numbers. No formation energy or thermal conductivity was compared.", "properties": {"density": {"bar": "met", "least_change_taken_as_resolved": "12%"}, "Young's modulus": {"bar": "missed, with an error in a change of 21% (23% among films), against a bar of 11% and 64% for predicting no change", "least_change_taken_as_resolved": "26%"}, "refractive index": {"bar": "missed, with an error in a change of 4.1% among films, against a bar of 3.5% and 19% for predicting no change", "least_change_taken_as_resolved": "7%"}, "dielectric constant κ": {"bar": "missed, with an error in a change of 37% (45% among films), against a bar of 15% and 90% for predicting no change", "least_change_taken_as_resolved": "57%"}, "Tauc gap": {"bar": "missed, with an error in a change of 23%, against a bar of 9% and 39% for predicting no change", "least_change_taken_as_resolved": "26%"}, "mean bond length": {"bar": "missed, with an error in a change of 2.7% among films, against a bar of 2% and 22% for predicting no change", "least_change_taken_as_resolved": "4%"}, "mean coordination number": {"bar": "missed, with an error in a change of 13% (15% among films), against a bar of 10% and 69% for predicting no change", "least_change_taken_as_resolved": "17%"}}}, "atoms_in_the_cell": {"B": 10, "Ba": 8, "O": 61, "Si": 19}, "density_g_per_cm3": 3.104, "youngs_modulus_gpa": 51.9, "mean_coordination": 4.459, "mean_bond_length_angstrom": 2.002, "formation_energy_ev_per_atom": -2.965, "static_dielectric_constant": 6.123, "refractive_index": 1.561, "tauc_gap_ev": 7.031, "bulk_modulus_gpa": 39.685, "shear_modulus_gpa": 20.241, "electronic_dielectric_constant": 2.404, "hse06_gap_between_levels_at_gamma_ev": 6.224, "failures": [], "structure_from_the_learned_potential": {"cubic_cell_side_angstrom": 11.353, "positions_angstrom": {"B": [[1.814, 5.921, 1.088], [4.07, 3.272, 8.545], [6.095, 4.993, 10.293], [7.15, 3.907, 5.976], [8.261, 8.472, 9.938], [5.88, 8.936, 3.259], [5.272, 2.681, 10.615], [6.748, 6.799, 9.009], [9.375, 10.546, 4.914], [3.957, 5.343, 0.054]], "Ba": [[4.892, 10.189, 8.888], [9.886, 3.637, 7.506], [11.167, 5.037, 3.386], [6.328, 0.697, 4.384], [7.976, 7.093, 4.832], [10.564, 6.391, 10.534], [8.903, 9.714, 1.755], [2.974, 10.006, 5.481]], "O": [[11.179, 2.191, 0.637], [8.27, 9.921, 4.544], [7.045, 8.087, 9.32], [6.079, 6.522, 7.869], [4.196, 4.294, 0.91], [7.138, 1.874, 8.943], [3.297, 0.874, 4.483], [7.967, 4.874, 6.294], [9.196, 3.766, 1.343], [0.979, 8.846, 9.965], [5.691, 0.559, 7.104], [6.575, 3.704, 2.089], [9.048, 9.208, 9.067], [6.22, 3.682, 10.602], [8.652, 8.082, 11.129], [10.44, 6.24, 7.901], [5.14, 3.128, 7.715], [7.14, 5.713, 9.784], [1.66, 1.975, 2.539], [1.224, 8.674, 3.748], [1.994, 6.704, 2.257], [4.97, 10.333, 0.319], [4.697, 5.164, 3.275], [7.145, 11.155, 10.571], [7.346, 2.587, 6.473], [0.672, 8.645, 1.053], [4.847, 8.694, 6.865], [2.808, 6.04, 0.109], [8.52, 5.11, 3.385], [10.077, 3.817, 10.14], [2.533, 10.12, 8.051], [10.562, 2.995, 4.93], [1.134, 7.997, 7.475], [3.441, 4.577, 5.549], [10.556, 1.102, 2.943], [6.028, 3.973, 5.141], [11.086, 7.213, 5.457], [2.446, 10.419, 11.128], [8.378, 2.426, 3.51], [5.122, 9.678, 3.936], [6.856, 0.076, 1.885], [3.12, 9.119, 1.953], [1.222, 5.421, 6.689], [10.624, 9.873, 4.992], [2.938, 3.921, 8.113], [5.25, 6.506, 5.433], [3.58, 0.367, 1.905], [0.687, 11.089, 1.335], [10.72, 10.524, 10.731], [0.708, 5.237, 0.943], [3.538, 6.408, 7.422], [9.258, 0.426, 8.949], [8.704, 1.762, 11.152], [4.905, 5.678, 10.473], [10.089, 7.845, 3.216], [5.453, 1.582, 0.038], [6.698, 8.178, 2.68], [9.366, 0.578, 5.161], [11.253, 10.274, 8.097], [4.137, 2.759, 9.817], [4.303, 2.609, 2.879]], "Si": [[0.836, 9.948, 11.341], [6.285, 1.945, 7.551], [1.745, 8.306, 2.229], [3.484, 10.409, 1.014], [9.831, 2.93, 0.075], [10.111, 10.415, 9.215], [11.036, 8.438, 4.331], [8.076, 0.988, 9.906], [4.844, 5.034, 4.868], [1.224, 9.332, 8.431], [4.987, 3.923, 2.266], [8.13, 3.798, 2.598], [0.244, 6.753, 6.962], [6.124, 0.165, 0.508], [0.378, 1.235, 1.821], [3.141, 1.456, 3.032], [2.781, 5.063, 6.955], [4.908, 7.137, 6.924], [9.786, 1.832, 4.192]]}}, "structure_relaxed_by_dft": {"cubic_cell_side_angstrom": 11.326, "positions_angstrom": {"B": [[1.803, 5.886, 1.085], [4.06, 3.272, 8.53], [6.102, 4.982, 10.27], [7.154, 3.902, 5.951], [8.248, 8.476, 9.873], [5.873, 8.932, 3.229], [5.271, 2.67, 10.601], [6.746, 6.77, 8.96], [9.336, 10.523, 4.917], [3.95, 5.328, 0.042]], "Ba": [[4.918, 10.149, 8.87], [9.872, 3.587, 7.502], [11.123, 5.037, 3.397], [6.301, 0.699, 4.387], [7.94, 7.114, 4.861], [10.509, 6.366, 10.52], [8.902, 9.701, 1.745], [2.975, 9.967, 5.47]], "O": [[11.151, 2.167, 0.624], [8.224, 9.903, 4.55], [7.049, 8.069, 9.227], [6.038, 6.464, 7.849], [4.187, 4.271, 0.89], [7.096, 1.861, 8.93], [3.269, 0.879, 4.496], [7.976, 4.864, 6.276], [9.194, 3.759, 1.371], [0.975, 8.821, 9.937], [5.656, 0.562, 7.08], [6.561, 3.69, 2.082], [9.041, 9.208, 8.998], [6.222, 3.67, 10.579], [8.621, 8.107, 11.078], [10.403, 6.216, 7.898], [5.13, 3.138, 7.692], [7.151, 5.704, 9.758], [1.642, 1.964, 2.538], [1.221, 8.644, 3.747], [1.994, 6.665, 2.264], [4.969, 10.299, 0.332], [4.67, 5.15, 3.251], [7.146, 11.117, 10.556], [7.337, 2.579, 6.46], [0.672, 8.599, 1.048], [4.876, 8.68, 6.831], [2.796, 6.02, 0.106], [8.487, 5.121, 3.396], [10.043, 3.816, 10.124], [2.562, 10.08, 8.033], [10.549, 2.989, 4.932], [1.113, 7.993, 7.436], [3.44, 4.555, 5.535], [10.507, 1.097, 2.938], [6.034, 3.966, 5.107], [11.035, 7.187, 5.445], [2.434, 10.398, 11.111], [8.348, 2.433, 3.529], [5.108, 9.672, 3.903], [6.855, 0.073, 1.899], [3.117, 9.077, 1.947], [1.209, 5.411, 6.658], [10.588, 9.846, 4.978], [2.928, 3.934, 8.11], [5.235, 6.491, 5.403], [3.562, 0.355, 1.917], [0.663, 11.038, 1.353], [10.693, 10.502, 10.703], [0.69, 5.207, 0.947], [3.508, 6.419, 7.379], [9.246, 0.458, 8.928], [8.665, 1.774, 11.14], [4.908, 5.67, 10.442], [10.065, 7.819, 3.195], [5.45, 1.574, 0.06], [6.703, 8.182, 2.653], [9.338, 0.581, 5.17], [11.26, 10.293, 8.075], [4.142, 2.739, 9.795], [4.288, 2.593, 2.869]], "Si": [[0.828, 9.914, 11.319], [6.261, 1.947, 7.528], [1.743, 8.265, 2.229], [3.48, 10.375, 1.019], [9.807, 2.929, 0.09], [10.1, 10.415, 9.178], [11.003, 8.411, 4.322], [8.054, 0.995, 9.889], [4.837, 5.016, 4.841], [1.234, 9.314, 8.406], [4.971, 3.905, 2.249], [8.106, 3.802, 2.611], [0.227, 6.733, 6.951], [6.122, 0.159, 0.52], [0.363, 1.221, 1.821], [3.12, 1.45, 3.038], [2.768, 5.055, 6.933], [4.898, 7.12, 6.895], [9.756, 1.831, 4.197]]}}, "run_times": ["melt and quench on the learned potential PET-MAD-S 1.6 (with VASP's single points, to correct its pressure), 6 runs (98 to 100 atoms): 3,056 to 3,287 s each on 4 vCPUs (AMD EPYC).", "r²SCAN+rVV10 relaxation in VASP, 6 runs (98 to 100 atoms): 257 to 1,413 s each on 16 vCPUs (AMD EPYC).", "r²SCAN response to a field in VASP, 4 runs (98 to 100 atoms): 1,050 to 1,658 s each on 16 vCPUs (AMD EPYC, Intel Xeon).", "r²SCAN+rVV10 force constants in VASP, 4 runs (98 to 100 atoms): 386 to 775 s each on 16 vCPUs (AMD EPYC).", "r²SCAN+rVV10 elastic constants in VASP, 6 runs (98 to 100 atoms): 562 to 1,096 s each on 16 vCPUs (AMD EPYC, Intel Xeon).", "HSE06 levels in VASP, 4 runs (98 to 100 atoms): 141 to 277 s each on 16 vCPUs (AMD EPYC, Intel Xeon).", "r²SCAN optical spectrum in VASP, 4 runs (98 to 100 atoms): 322 to 549 s each on 16 vCPUs (AMD EPYC, Intel Xeon)."]}